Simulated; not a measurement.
{"formula": "Ti2Co7", "space_group": "Fmmm", "property": "electric field gradients and quadrupole couplings", "method": {"name": "r²SCAN", "program": "dft", "known_error": "In our tests on 74 crystals, none a known magnet or with a U, 83 quadrupole couplings lay typically 10% from the measured ones, but small ones can be far off, and in four salts with nearly degenerate d orbitals Fe's Mössbauer splittings were mostly 1.6 to 3 times too large."}, "notes": ["The gradients are for atoms at rest. Vzz is the tensor's principal value of largest size. A coupling is the size of eQVzz/h, for the isotope's tabulated quadrupole moment Q (Stone, IAEA, INDC(NDS)-0833, 2021). A site's number counts its element's sites in the structure's order.", "The gradients are those of the magnetic state, whose order, uneven filling of the orbitals or slight distortion can give a site a gradient or an asymmetry that the structure's symmetry forbids. Where it makes a site's atoms differ, the largest is given. An NQR line leaves out the hyperfine field of that order, which would split it.", "The remaining notes are on the crystal's structure and ground state.", "r²SCAN puts the magnetic metals Cr, Fe and Co too low in energy beside many of their compounds, so one that has been made can seem unstable, most of all where that element is among its competing phases.", "r²SCAN can give a metal moments that are too large, or that the real one lacks, and can choose the wrong order."], "caution": "Some of these results are doubtful; see the notes after them.", "values": {"sites": {"Ti": {"Vzz_1e21_V_per_m2": 2.13, "asymmetry": 0.8, "isotope": "49Ti", "quadrupole_coupling_size_MHz": 12.7, "highest_NQR_line_MHz": 2.54}, "Co1": {"Vzz_1e21_V_per_m2": -6.16, "asymmetry": 0.11, "Vzz_axis": "along b", "isotope": "59Co", "quadrupole_coupling_size_MHz": 62.6, "highest_NQR_line_MHz": 13.4}, "Co2": {"Vzz_1e21_V_per_m2": -4.32, "asymmetry": 0.83, "Vzz_axis": "at 43° to its shortest bond (to Co)", "isotope": "59Co", "quadrupole_coupling_size_MHz": 43.8, "highest_NQR_line_MHz": 8.71}, "Co3": {"Vzz_1e21_V_per_m2": -0.58, "asymmetry": 0.17, "Vzz_axis": "towards a neighbouring Co", "isotope": "59Co", "quadrupole_coupling_size_MHz": 5.86, "highest_NQR_line_MHz": 1.25}}}, "structure": {"cell": {"a": 4.444, "b": 8.275, "c": 11.731}, "sites": [["Ti", "8i", 0, 0, 0.3625], ["Co", "4a", 0, 0, 0], ["Co", "8e", 0.25, 0.25, 0], ["Co", "16m", 0, 0.1606, 0.1755]], "relaxed_in": "r²SCAN", "starting_structure": "a guess, made by putting other elements into another crystal's structure, and relaxing or resizing it with learned potentials"}, "ground_state": {"method": "r²SCAN", "program": "dft", "energy_above_hull_meV_per_atom": 32, "magnetic_order": "ferrimagnetic"}, "notes_on_the_results": {"notes": ["By Löwdin's projections, Co1's d orbitals hold 7.80 electrons, and dxy + dx²−y² − (dxz + dyz)/2 − dz² is −0.07, with z along the axis of Vzz; Co2's d orbitals hold 7.78 electrons, and dxy + dx²−y² − (dxz + dyz)/2 − dz² is +0.01, with z along the axis of Vzz; Co3's d orbitals hold 7.77 electrons, and dxy + dx²−y² − (dxz + dyz)/2 − dz² is +0.09, with z along the axis of Vzz. These counts move charge from anions to cations, so they compare only between sites with like neighbours, and to about 0.03 electron. A positive imbalance makes Vzz more positive, but uneven p orbitals, which aren't counted, often outweigh it.", "At Ti, a coarser mesh of k-points may change the gradient by up to a quarter, or by 0.04 × 10²¹ V/m² where it is small.", "Where the asymmetry is near 1, Vzz's sign and axis say little.", "The remaining notes are on the crystal's structure and ground state.", "The crystal's relaxation began in space group C2/m with 9 atoms in the primitive cell, and ended within 0.03 Å of the higher symmetry of space group Fmmm."]}, "run_times": {"this_property": ["r²SCAN single point with electric field gradients, 2 runs (9 atoms, spin-polarised): 2.2 min (1,728 k-points) and 4.6 min (3,960 k-points) on 16 vCPUs (AMD EPYC).", "r²SCAN single point (9 atoms, 900 k-points, spin-polarised): 82 s on 16 vCPUs (AMD EPYC).", "Together these used 2.2 vCPU-hours."]}}